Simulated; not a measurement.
{"formula": "LaPdZn", "space_group": "P-62m", "property": "orbital make-up of the electronic states", "method": {"name": "r²SCAN, with Löwdin's projections of the states", "program": "our DFT code", "known_error": "In our tests on 61 crystals, our DFT code and VASP agreed within 0.05 eV on a centre and 1 point on a share nine times in ten, but another choice of orbitals often changes a share by 10 to 60% of itself, and typically moves a centre by 0.1 eV, or by 0.3 for an early metal's d and 0.7 for a metal's p."}, "notes": ["Our DFT code projects the states on free atoms' orbitals, made orthogonal by Löwdin's method, and our own script averages over energy, so counts and shares are approximate.", "A shell's centre is the mean energy of the middle 80% of its filled states, over all its element's atoms, and its marks are the means around their 10% and 90% points. Its count includes its share of the bonds, so a formally empty shell has one too.", "In our tests against measurement (in arXiv:1505.05245 and arXiv:2007.11150), r²SCAN put the d states of Zn and Cd 1.6 to 3.2 eV too high.", "Energies are from the Fermi level, and states are counted down to −12 eV, or −17 for La 5d and Zn 3d. A shell may have gaps between its marks, so its centre is a mean and needn't be a level. Weight in a distant band can pull a mark far out, and the centre too.", "Densities of states are of both spins, and are converged to about 5%, except beside narrow peaks and in dips. Those at the Fermi level are averaged over about 0.1 eV, so beside a steep edge they take in its tail.", "The rest of the states lies in shells that aren't named, such as most elements' outer s, or in no orbital, as between the atoms. Most metals' empty p shells aren't projected on, so their neighbours' counts and shares take in part of that weight.", "The d shell of La is wide enough to take in part of the neighbours' states, so its weight in the filled states and at the Fermi level can be too high.", "The f shell of La is empty in the free atom, so its count is mixed in from other states, and its weight in the filled states and at the Fermi level depends much on the projection."], "caution": "The crystal's structure or ground state is in some doubt; see the notes after the results.", "structure": {"cell": {"a": 7.48, "c": 4.049}, "sites": [["La", "3f", 0.4128, 0, 0], ["Pd", "1a", 0, 0, 0], ["Pd", "2d", "1/3", "2/3", 0.5], ["Zn", "3g", 0.7676, 0, 0.5]], "relaxed_in": "r²SCAN", "starting_structure": "a calculated one from the Alexandria database"}, "values": {"filled_shells": {"La 5d": {"electrons_per_atom": 2.4, "centre_eV": -2.22, "lower_mark_eV": -4.9, "upper_mark_eV": -0.2}, "La 4f": {"electrons_per_atom": 0.2, "centre_eV": -1.98, "lower_mark_eV": -4.1, "upper_mark_eV": -0.1}, "Pd 4d": {"electrons_per_atom": 9.3, "centre_eV": -3.42, "lower_mark_eV": -4.2, "upper_mark_eV": -2.7}, "Zn 3d": {"electrons_per_atom": 10.0, "centre_eV": -7.22, "lower_mark_eV": -7.4, "upper_mark_eV": -7.1}}, "states_at_the_fermi_level_per_eV_per_atom": 0.67, "mean_states_per_eV_per_atom_in_ranges_from_the_fermi_level": {"−1.5 to 0 eV": 0.46, "−0.3 to 0 eV": 0.68, "0 to 0.3 eV": 0.61, "0 to 1.5 eV": 0.68}, "shares_at_the_fermi_level_percent": {"La 5d": 51, "La 4f": 7, "Pd 4d": 7, "the rest": 36}, "states_at_the_fermi_level_per_eV_per_atom_of_its_element": {"La 5d": 1.01, "La 4f": 0.14, "Pd 4d": 0.13, "Zn 3d": 0.007}}, "ground_state": {"method": "r²SCAN", "program": "our DFT code", "energy_above_hull_meV_per_atom": 12, "magnetic_order": "none"}, "notes_on_the_results": {"notes": ["Within 1.5 eV of the Fermi level the density of states, per eV and atom and averaged over about 0.1 eV, is highest (0.88) at +1.20 eV. It stays above half of that from −0.53 to +1.43 eV. Within 1.5 eV of the Fermi level it is lowest (0.21) at −0.85 eV.", "The remaining notes are on the crystal's structure and ground state.", "The crystal lies 12 meV per atom above another structure of this formula, one from the Materials Project in space group Pnma."]}, "run_times": {"this_property": ["Our DFT code, r²SCAN single point with density of states (9 atoms, 324 k-points, 1,600-point k-mesh for the density of states): 24 s on 16 vCPUs (AMD EPYC)."]}}